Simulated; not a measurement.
{"material": "amorphous Ge₃₇As₃₀S₃₃", "nominal_atomic_percent": {"As": 30.0, "Ge": 37.0, "S": 33.0}, "how_its_cells_were_made": "A learned potential (a NEP) cooled 6 melts of about 100 atoms (starting temperature 1200 K) at 0.7 K/ps, under 0.3 GPa, and another, PET-MAD, annealed them. VASP, in r²SCAN+rVV10 without spin, then relaxed each glass's atoms and volume at 0 K. The melts were cooled under a load, which was chosen to bring six trial glasses near their measured densities. So fast a quench leaves more disorder than a real glass has, and the composition may really crystallise or unmix.", "cell": "Number 4 of 6. One cell's values scatter about the glass's.", "atoms_in_the_cell": {"As": 30, "Ge": 37, "S": 33}, "structure": {"method": "A learned potential's quench, last relaxed in r²SCAN+rVV10 by our DFT code.", "cubic_cell_side_angstrom": 13.468, "positions_angstrom": {"As": [[2.17, 10.15, 5.44], [8.99, 3.29, 0.12], [3.55, 11.43, 3.77], [10.71, 7.54, 8.36], [2.54, 0.58, 2.06], [2.9, 2.98, 1.55], [1.76, 7.45, 2.79], [9.79, 4.78, 1.92], [2.12, 10.58, 1.9], [1.06, 7.6, 0.37], [6.41, 6.14, 13.09], [0.22, 5.53, 3.22], [0.69, 13.36, 0.65], [10.78, 3.58, 11.9], [10.27, 5.98, 11.96], [11.02, 9.64, 12.0], [8.35, 8.36, 2.35], [10.77, 6.7, 0.76], [13.02, 3.59, 12.96], [3.44, 3.5, 3.92], [7.63, 5.94, 2.4], [4.72, 7.88, 12.66], [5.24, 2.56, 0.77], [0.62, 9.5, 3.53], [12.85, 7.57, 7.14], [4.28, 9.31, 2.7], [7.79, 9.51, 0.21], [6.82, 1.01, 11.35], [4.59, 0.99, 12.42], [9.69, 10.92, 10.44]], "Ge": [[3.1, 5.76, 8.29], [13.26, 4.06, 8.21], [5.01, 4.2, 12.33], [11.67, 5.65, 5.92], [4.84, 2.63, 8.29], [0.69, 6.3, 8.81], [8.53, 11.59, 1.31], [11.18, 1.99, 8.24], [5.38, 9.91, 0.57], [9.73, 12.37, 4.52], [6.14, 8.01, 8.32], [12.65, 11.96, 7.89], [11.51, 7.67, 10.64], [9.15, 5.2, 6.87], [10.06, 1.31, 1.15], [9.93, 9.85, 8.24], [3.1, 6.18, 0.31], [2.49, 11.0, 9.14], [4.53, 11.91, 12.55], [4.99, 8.95, 10.35], [6.21, 13.15, 9.33], [1.35, 0.65, 11.73], [0.82, 12.22, 5.95], [7.9, 6.09, 11.15], [13.01, 5.7, 0.86], [5.19, 5.75, 5.49], [7.78, 12.59, 7.28], [6.07, 3.12, 10.38], [0.87, 0.81, 3.84], [11.25, 12.67, 9.85], [6.96, 7.43, 5.77], [10.5, 2.7, 4.68], [12.54, 1.74, 1.08], [5.94, 3.39, 6.15], [7.26, 11.55, 4.32], [6.63, 9.15, 3.97], [13.42, 10.55, 11.75]], "S": [[8.18, 3.0, 6.37], [7.89, 10.19, 7.43], [5.22, 2.15, 4.4], [5.9, 12.4, 5.89], [12.9, 2.47, 3.2], [13.04, 12.49, 4.07], [4.59, 5.36, 3.36], [5.12, 5.98, 9.16], [10.93, 4.19, 8.61], [12.61, 12.83, 11.65], [0.17, 10.36, 9.26], [2.51, 12.0, 11.47], [9.29, 1.15, 3.28], [11.03, 1.03, 6.27], [9.32, 13.09, 13.31], [7.98, 4.2, 9.96], [13.31, 1.94, 8.97], [0.12, 6.84, 10.9], [2.79, 3.53, 8.33], [4.2, 0.5, 8.58], [5.79, 11.25, 10.73], [11.2, 10.78, 6.63], [6.73, 12.5, 2.29], [3.17, 6.51, 6.2], [7.98, 7.88, 9.86], [1.81, 0.79, 5.87], [2.78, 8.93, 10.05], [9.86, 0.95, 9.68], [11.83, 6.62, 3.87], [8.5, 6.19, 4.57], [10.24, 11.1, 2.64], [13.32, 4.06, 5.97], [2.93, 4.84, 11.89]]}}, "density": {"method": "The volume that VASP's r²SCAN+rVV10 gave after the learned potential's quench.", "known_error": "It was about 4% under the measured density in 32 chalcogenide glasses and films.", "g_per_cm3": 4.07}, "thermal_conductivity": {"method": "Calculated by the harmonic theory of Allen and Feldman, in r²SCAN+rVV10 without spin, by our plane-wave PAW DFT code. That relaxed the cell's atoms again at its volume, to 0.003 eV/Å, and found its force constants by perturbation theory, at 300 eV and Γ. They were interpolated to 4×4×4 wavevectors. The long-ranged forces of the Born charges are left out in this cell, and the levels there are smeared by 0.05 eV. A mode's diffusivity sums its couplings to the others by the heat flux, and we gave that sum's delta function a Gaussian's standard deviation of 0.55 meV, which is four spacings of the lower half of the modes. The modes have Bose–Einstein statistics, and the structure is frozen at every temperature. Anharmonicity, the long free paths of sound waves, any electrons' heat and a film's interfaces are left out.", "known_error": "It usually reads low, and it failed its check on changes. For about 35 chalcogenide glasses and films at room temperature, it gave a median of about 0.75 of the measured value, and 0.6 to 1.15 for eight in ten. Most bulk selenides read about 0.7, as did Ge₂Sb₂Te₅, the best-measured film, while one laboratory's films and two Te-rich glasses mostly read high. It followed the changes among bulk Ge–Ga–Se glasses, but among like tellurides it did worse than assuming none. Other temperatures are unchecked, and many such glasses soften or crystallise below 600 K.", "at_300_k_w_per_m_k": 0.217, "along_x_y_and_z_at_300_k_w_per_m_k": [0.2, 0.23, 0.222], "by_temperature_w_per_m_k": {"100 K": 0.187, "150 K": 0.204, "200 K": 0.211, "250 K": 0.215, "300 K": 0.217, "400 K": 0.22, "500 K": 0.221, "600 K": 0.221}, "notes_on_the_results": {"cautions": ["Its response to a field was very uneven, or off by over 10% by the program's estimate, so it was run again without the field."]}}, "run_times": ["r²SCAN+rVV10 relaxation, perturbation theory with a field and Allen–Feldman sums in our DFT code (100 atoms): 559 s on 16 vCPUs (AMD EPYC).", "r²SCAN+rVV10 relaxation, perturbation theory and Allen–Feldman sums in our DFT code (100 atoms): 508 s on 16 vCPUs (AMD EPYC)."]}